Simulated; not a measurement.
{"formula": "Sc5HfAl4", "space_group": "P4/mmm", "property": "Bader charges", "method": {"name": "r²SCAN, with Bader's analysis of the density", "program": "our DFT code", "known_error": "In our tests on over 100 crystals, our DFT code's and VASP's mean charges of an element differed by 0.01 e in the median, and by about 0.3 e at most, in perchlorates, where our DFT code's match a calculation with all the electrons."}, "notes": ["Sites are numbered by element in the order of the structure's list, and are given only where an element's atoms differ by 0.05 e or more.", "A Bader charge is not an oxidation state: in a salt it's usually smaller, and in an alloy it also counts how the atoms share the space.", "Our own script averages the atoms' charges, and gives any maximum of the density on a bond between two like atoms of a non-metal or metalloid to those atoms.", "Electrons between the atoms, as in an electride, count as an atom's unless the density has a maximum there.", "The values leave out spin–orbit coupling."], "structure": {"cell": {"a": 3.335, "c": 18.008}, "sites": [["Sc", "1a", 0, 0, 0], ["Sc", "2g", 0, 0, 0.1912], ["Sc", "2g", 0, 0, 0.3847], ["Hf", "1d", 0.5, 0.5, 0.5], ["Al", "2h", 0.5, 0.5, 0.0955], ["Al", "2h", 0.5, 0.5, 0.2877]], "relaxed_in": "r²SCAN", "starting_structure": "a calculated one from the Alexandria database"}, "values": {"mean_charges_e": {"Sc": 1.27, "Hf": -0.98, "Al": -1.34}, "charges_of_unlike_sites_e": {"Sc1": 1.28, "Sc2": 1.29, "Sc3": 1.23, "Al1": -1.29, "Al2": -1.38}, "mean_basin_volumes_Å3": {"Sc": 12.8, "Hf": 31.0, "Al": 26.3}}, "ground_state": {"method": "r²SCAN", "program": "our DFT code", "energy_above_hull_meV_per_atom": 49, "magnetic_order": "none"}, "run_times": {"this_property": ["Our DFT code, r²SCAN single point with Bader charges (10 atoms, 484 k-points): 25 s on 4 vCPUs (AMD EPYC)."]}}